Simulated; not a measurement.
{"material": "amorphous Hf₀.₉Ga₀.₁O₁.₄₂N₀.₃₅ on GaP", "family": "amorphous insulators on silicon, germanium and other cubic channels", "design": {"channel": "GaP", "host": "Hf", "guest": "Ga", "share": 0.1, "nitrogen": 0.2}, "what": "one cell of amorphous Hf₀.₉Ga₀.₁O₁.₄₂N₀.₃₅", "formula": "Ga4Hf35N14O55", "method": "Quenched from the melt with the learned potential PET-MAD, which also gave the vibrations, and relaxed with its cell in r²SCAN (our DFT code). The gap with vibrations is from one snapshot, so its difference from the gap at rest is noisy. A gap is at Γ. It passes over one filled level for every 20 anions, and up to as many empty ones that are spread over fewer than ten atoms. The optical permittivity is from r²SCAN in VASP.", "check_against_measurements": {"summary": "This method failed its check, against internal photoemission from one group on 12 channels and photoemission from seven groups on silicon. Between channels, a change in the insulator's conduction edge over the channel's valence edge was 0.68 eV off (root mean square), where 0.5 was allowed and predicting no change gives 0.70. A change of insulator was 0.69 eV off for electrons, against 0.64, and 0.87 for holes, against 0.92. Without silica, both were about twice as far off as predicting no change. Against internal photoemission, the conduction edges of insulators other than silica lay 0.5 eV too low on silicon, on average, and 0.5 eV too high on germanium. Barriers for holes were 0.7 eV too high on average, and Al₂O₃'s and HfO₂'s on silicon 0.9 to 2.3 eV too high. Nine of the alloy channels weren't compared, SiGe among them. The channel's gap, which the barrier for electrons subtracts, is unchecked, as are the density, the permittivity and the bonds.", "properties": {}}, "caveats": ["By our own rule, a cell is partly crystallised if its cations' strongest Bragg peak is over half a perfect crystal's. Glassy ones have 0.15 to 0.4 of it, and some lie between.", "The hybrid's gaps of these glasses can miss those of real films by about 2 eV either way. Silica's is 9.9 eV against a measured 8.9 (Afanas'ev and Stesmans, 2000)."], "quench_ps": 14.4, "partly_crystallised": false, "density_g_cm3": 9.21, "optical_permittivity_zz": 4.792, "gap_ev": {"r2scan": 3.68, "hse06": 4.621, "dielectric_dependent_pbe0": 5.015, "dielectric_dependent_pbe0_with_vibrations": 4.862}, "cations": {"Ga": {"anions_around": 4.0, "median_bond_angstrom": 1.881}, "Hf": {"anions_around": 6.314, "median_bond_angstrom": 2.121}}, "largest_force_left_ev_angstrom": 0.043, "structure_from_learned_potential": {"lattice_angstrom": [[11.118, 0.0, 0.0], [0.0, 11.118, 0.0], [0.0, 0.0, 11.118]], "sites_fractional": [["O", 0.2325, 0.7118, 0.0134], ["Hf", 0.901, 0.5299, 0.6446], ["O", 0.7434, 0.2118, 0.8843], ["O", 0.7731, 0.2743, 0.1043], ["Hf", 0.6514, 0.1328, 0.0464], ["Hf", 0.2049, 0.6224, 0.3613], ["O", 0.6248, 0.1663, 0.4737], ["O", 0.0229, 0.8966, 0.6452], ["Hf", 0.3738, 0.9666, 0.1909], ["O", 0.8317, 0.3336, 0.3584], ["O", 0.7052, 0.0691, 0.2174], ["Hf", 0.5677, 0.8245, 0.9268], ["Hf", 0.2967, 0.8796, 0.9293], ["O", 0.3915, 0.4922, 0.0613], ["O", 0.4903, 0.0945, 0.129], ["O", 0.0597, 0.1025, 0.5355], ["Hf", 0.657, 0.7456, 0.2231], ["Hf", 0.7713, 0.265, 0.5156], ["N", 0.6416, 0.9931, 0.9221], ["N", 0.1864, 0.0139, 0.2456], ["O", 0.4083, 0.3148, 0.2081], ["O", 0.5263, 0.1321, 0.7175], ["O", 0.6237, 0.4281, 0.2826], ["O", 0.3941, 0.0215, 0.3668], ["O", 0.6888, 0.4855, 0.9853], ["Hf", 0.4001, 0.2964, 0.6832], ["Hf", 0.3778, 0.4828, 0.8774], ["O", 0.3013, 0.0477, 0.0278], ["N", 0.325, 0.6857, 0.5157], ["O", 0.4373, 0.868, 0.804], ["N", 0.2875, 0.7854, 0.2617], ["O", 0.1161, 0.9286, 0.9993], ["O", 0.1684, 0.7865, 0.8025], ["Hf", 0.2258, 0.0795, 0.4323], ["Hf", 0.6332, 0.5533, 0.8049], ["Hf", 0.0127, 0.2222, 0.6686], ["O", 0.9215, 0.6546, 0.8139], ["N", 0.4329, 0.8367, 0.0568], ["O", 0.9407, 0.0865, 0.1104], ["O", 0.0705, 0.1378, 0.8326], ["Hf", 0.8915, 0.9955, 0.554], ["O", 0.7442, 0.9324, 0.6561], ["Hf", 0.158, 0.3046, 0.8779], ["O", 0.4358, 0.3973, 0.5127], ["O", 0.2553, 0.999, 0.788], ["N", 0.2736, 0.9185, 0.5434], ["O", 0.9554, 0.4546, 0.0673], ["O", 0.7112, 0.7859, 0.051], ["Hf", 0.8254, 0.3649, 0.9382], ["Ga", 0.9299, 0.6069, 0.1383], ["O", 0.8979, 0.9358, 0.8641], ["Hf", 0.6928, 0.0783, 0.7682], ["Hf", 0.394, 0.9999, 0.6696], ["Hf", 0.0899, 0.6415, 0.8865], ["N", 0.3454, 0.2915, 0.8695], ["O", 0.7916, 0.465, 0.7769], ["Hf", 0.6527, 0.0182, 0.3815], ["Hf", 0.6743, 0.7717, 0.5813], ["O", 0.215, 0.2506, 0.3887], ["Hf", 0.0362, 0.3835, 0.3992], ["N", 0.1809, 0.2604, 0.056], ["O", 0.5712, 0.6279, 0.6399], ["Hf", 0.1161, 0.0912, 0.0995], ["Hf", 0.3759, 0.2246, 0.0507], ["O", 0.4937, 0.6312, 0.8961], ["N", 0.8407, 0.1467, 0.6518], ["O", 0.1838, 0.4871, 0.9072], ["Hf", 0.8432, 0.7811, 0.9193], ["Hf", 0.3348, 0.3833, 0.3585], ["O", 0.9336, 0.539, 0.4203], ["O", 0.8364, 0.6852, 0.5642], ["Ga", 0.4264, 0.5627, 0.5802], ["O", 0.1852, 0.3057, 0.6874], ["O", 0.085, 0.7346, 0.4657], ["O", 0.5486, 0.8792, 0.2943], ["Hf", 0.7379, 0.5147, 0.3819], ["Hf", 0.1785, 0.7754, 0.6087], ["Hf", 0.561, 0.4369, 0.1202], ["Ga", 0.0874, 0.3731, 0.1351], ["Hf", 0.92, 0.7314, 0.3844], ["Hf", 0.3984, 0.8337, 0.4304], ["O", 0.1569, 0.4575, 0.254], ["O", 0.0213, 0.2653, 0.2499], ["N", 0.9859, 0.7229, 0.0292], ["O", 0.9709, 0.869, 0.2792], ["Hf", 0.8593, 0.183, 0.2354], ["O", 0.0802, 0.5862, 0.6847], ["N", 0.3312, 0.4965, 0.7025], ["Hf", 0.1018, 0.8234, 0.1704], ["N", 0.8105, 0.6447, 0.2513], ["N", 0.9626, 0.3626, 0.572], ["O", 0.5303, 0.4107, 0.7768], ["O", 0.9794, 0.3451, 0.8373], ["Ga", 0.1849, 0.4682, 0.6304], ["O", 0.6937, 0.739, 0.8062], ["O", 0.3622, 0.5568, 0.2926], ["O", 0.5475, 0.2834, 0.0174], ["O", 0.5308, 0.8949, 0.5464], ["Hf", 0.0652, 0.9617, 0.8132], ["O", 0.8364, 0.0991, 0.4077], ["O", 0.6371, 0.6752, 0.4108], ["Hf", 0.3713, 0.6682, 0.1312], ["O", 0.0581, 0.6609, 0.2492], ["O", 0.5509, 0.6275, 0.1568], ["O", 0.3365, 0.1507, 0.5838], ["O", 0.7755, 0.8753, 0.4359], ["O", 0.7324, 0.4413, 0.548], ["N", 0.186, 0.4725, 0.4669]]}, "structure_after_r2scan": {"lattice_angstrom": [[11.326, 0.04, 0.163], [0.04, 11.045, -0.328], [0.163, -0.328, 10.969]], "sites_fractional": [["O", 0.2621, 0.6852, 0.9747], ["Hf", 0.8957, 0.5254, 0.6351], ["O", 0.7286, 0.2195, 0.8689], ["O", 0.8122, 0.2374, 0.08], ["Hf", 0.6555, 0.141, 0.04], ["Hf", 0.2011, 0.6173, 0.3469], ["O", 0.6206, 0.1754, 0.499], ["O", 0.0201, 0.9027, 0.6452], ["Hf", 0.3852, 0.9849, 0.1895], ["O", 0.8333, 0.3214, 0.3432], ["O", 0.6933, 0.0828, 0.2204], ["Hf", 0.5697, 0.8335, 0.9356], ["Hf", 0.2932, 0.872, 0.9284], ["O", 0.3936, 0.4817, 0.0515], ["O", 0.4952, 0.1006, 0.1114], ["O", 0.0633, 0.0997, 0.5246], ["Hf", 0.6675, 0.7526, 0.2448], ["Hf", 0.7807, 0.2607, 0.5145], ["N", 0.6569, 0.9929, 0.9174], ["N", 0.2005, 0.0157, 0.26], ["O", 0.3782, 0.2886, 0.2179], ["O", 0.5296, 0.1202, 0.7258], ["O", 0.6291, 0.4212, 0.2579], ["O", 0.4157, 0.0475, 0.3709], ["O", 0.6966, 0.4939, 0.9808], ["Hf", 0.4414, 0.2759, 0.6857], ["Hf", 0.361, 0.5103, 0.8701], ["O", 0.302, 0.0632, 0.0375], ["N", 0.3413, 0.6785, 0.4928], ["O", 0.4463, 0.8691, 0.8074], ["N", 0.279, 0.7791, 0.2602], ["O", 0.1309, 0.9295, 0.014], ["O", 0.1563, 0.7869, 0.8033], ["Hf", 0.2329, 0.0829, 0.4466], ["Hf", 0.6357, 0.5628, 0.8059], ["Hf", 0.0085, 0.2217, 0.6669], ["O", 0.9136, 0.6522, 0.8269], ["N", 0.4227, 0.8441, 0.0571], ["O", 0.9713, 0.0179, 0.1669], ["O", 0.0803, 0.1353, 0.8167], ["Hf", 0.9052, 0.9876, 0.5343], ["O", 0.752, 0.9263, 0.6337], ["Hf", 0.1657, 0.2995, 0.8653], ["O", 0.4276, 0.4004, 0.5354], ["O", 0.2574, 0.9881, 0.7933], ["N", 0.2748, 0.9121, 0.5418], ["O", 0.9447, 0.4545, 0.0622], ["O", 0.7093, 0.7972, 0.0704], ["Hf", 0.8269, 0.3623, 0.9278], ["Ga", 0.9388, 0.6126, 0.1391], ["O", 0.9058, 0.9391, 0.8822], ["Hf", 0.7007, 0.0702, 0.7572], ["Hf", 0.3938, 0.9889, 0.6727], ["Hf", 0.0846, 0.6386, 0.8798], ["N", 0.349, 0.3035, 0.8501], ["O", 0.7848, 0.4586, 0.766], ["Hf", 0.6185, 0.0286, 0.3811], ["Hf", 0.6638, 0.7726, 0.5595], ["O", 0.2086, 0.2523, 0.3963], ["Hf", 0.0488, 0.3685, 0.3962], ["N", 0.1825, 0.2656, 0.0461], ["O", 0.5702, 0.6415, 0.6468], ["Hf", 0.1323, 0.1003, 0.1189], ["Hf", 0.3791, 0.239, 0.0453], ["O", 0.4996, 0.6345, 0.9157], ["N", 0.8455, 0.1426, 0.648], ["O", 0.171, 0.481, 0.9054], ["Hf", 0.8439, 0.7883, 0.9365], ["Hf", 0.3389, 0.381, 0.3735], ["O", 0.9359, 0.5276, 0.4302], ["O", 0.8292, 0.6909, 0.5636], ["Ga", 0.4279, 0.574, 0.5917], ["O", 0.1729, 0.3174, 0.6771], ["O", 0.0941, 0.7093, 0.4843], ["O", 0.5301, 0.8799, 0.2821], ["Hf", 0.7448, 0.4978, 0.3657], ["Hf", 0.202, 0.7507, 0.6134], ["Hf", 0.5663, 0.4631, 0.103], ["Ga", 0.0731, 0.3718, 0.1213], ["Hf", 0.9298, 0.712, 0.4051], ["Hf", 0.3914, 0.8287, 0.4154], ["O", 0.1114, 0.4694, 0.2504], ["O", 0.0281, 0.2432, 0.2308], ["N", 0.9916, 0.7341, 0.0383], ["O", 0.9763, 0.886, 0.37], ["Hf", 0.8629, 0.1583, 0.2341], ["O", 0.064, 0.5717, 0.6878], ["N", 0.2992, 0.5851, 0.7107], ["Hf", 0.0784, 0.8616, 0.2033], ["N", 0.8187, 0.6413, 0.2592], ["N", 0.953, 0.3522, 0.5628], ["O", 0.5114, 0.4384, 0.7625], ["O", 0.9763, 0.3358, 0.8334], ["Ga", 0.1921, 0.4734, 0.6312], ["O", 0.6964, 0.7382, 0.8268], ["O", 0.3481, 0.5322, 0.2783], ["O", 0.5527, 0.2938, 0.0203], ["O", 0.5221, 0.8963, 0.5426], ["Hf", 0.0647, 0.9578, 0.8112], ["O", 0.8296, 0.0982, 0.4067], ["O", 0.6316, 0.6568, 0.4078], ["Hf", 0.3732, 0.6739, 0.1214], ["O", 0.0532, 0.6864, 0.2565], ["O", 0.5438, 0.6428, 0.1688], ["O", 0.3414, 0.1475, 0.5967], ["O", 0.7264, 0.8715, 0.398], ["O", 0.7293, 0.4415, 0.5354], ["N", 0.1888, 0.4725, 0.4625]]}, "run_times": ["r²SCAN and HSE06 on the channel's crystal in our DFT code (8 atoms): 15 s on 16 vCPUs (AMD EPYC).", "melt, quench and vibrations of the glass with PET-MAD, 6 runs (108 atoms): 1,229 to 2,431 s each on 4 vCPUs (AMD EPYC, Intel Xeon).", "r²SCAN relaxation of the glass in our DFT code, 6 runs (108 atoms): 190 to 1,023 s each on 16 vCPUs (AMD EPYC, Intel Xeon).", "levels of the glass in our DFT code, once with HSE06 and twice with dielectric-dependent PBE0, 6 runs (108 atoms): 527 to 1,532 s each on 16 vCPUs (AMD EPYC, Intel Xeon).", "melt and quench of the insulator on the channel with PET-MAD, 10 runs (218 atoms): 523 to 1,389 s each on 16 vCPUs (AMD EPYC, Intel Xeon).", "r²SCAN relaxation of the stack in our DFT code, 10 runs (218 atoms): 159 to 808 s each on 16 vCPUs (Intel Xeon)."]}